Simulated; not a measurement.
{"formula": "RbTl2TaBr8", "space_group": "P2/m", "property": "band gap", "method": {"name": "HSE06, without phonons or spin–orbit coupling, but for the values that name the coupling", "program": "dft", "known_error": "We have no test on such crystals, and in our tests on other compounds of early transition metals HSE06 was usually wider than the measured gap, mostly an edge of absorption, by 0.4 to 1.0 eV."}, "notes": ["The change that spin–orbit coupling makes to the gap is from HSE06 made self-consistent with it.", "In our tests on five halides of Tl or Pb, HSE06's gap with the coupling was 0.4 to 1.0 eV narrower than the measured one.", "Coordinates of k are in the reciprocal axes of the conventional cell."], "caution": "The crystal's structure or ground state is in some doubt; see the notes after the results.", "values": {"band_gap_eV": 1.71, "gap_type": "indirect", "valence_top_at": "zone-boundary point k = (0, 0.5, 0.5)", "conduction_bottom_at": "zone-boundary point k = (0.5, 0.5, 0)", "least_direct_gap_eV": 1.75, "least_direct_gap_at": "zone-boundary point k = (0.5, 0, 0)", "band_gap_with_spin_orbit_eV": 1.66, "least_direct_gap_with_spin_orbit_eV": 1.7}, "structure": {"cell": {"a": 6.195, "b": 9.787, "c": 7.654, "beta": 114.67}, "sites": [["Rb", "1a", 0, 0, 0], ["Tl", "2k", 0, 0.2293, 0.5], ["Ta", "1b", 0, 0.5, 0], ["Br", "2m", 0.3303, 0, 0.723], ["Br", "2n", 0.2244, 0.5, 0.7952], ["Br", "4o", 0.2715, 0.3162, 0.2135]], "relaxed_in": "r²SCAN+rVV10", "starting_structure": "a calculated one from the Alexandria database"}, "ground_state": {"method": "r²SCAN+rVV10", "program": "dft", "energy_above_hull_meV_per_atom": 75, "band_gap_eV": 1.25, "band_gap_with_spin_orbit_eV": 1.2, "magnetic_order": "none"}, "notes_on_the_results": {"notes": ["The remaining notes are on the crystal's structure and ground state.", "The crystal's strongest bonds, judged by their lengths, formed layers before its relaxation, and now form a three-dimensional network."]}, "run_times": {"this_property": ["HSE06 single point with band energies (12 atoms, 40 k-points, bands at 4 k-points): 28 s on 32 vCPUs (Intel Xeon).", "HSE06 single point with band energies (12 atoms, 12 k-points, bands at 3 k-points): 21 s on 16 vCPUs (Intel Xeon).", "HSE06+SOC single point with band energies (12 atoms, 12 k-points, bands at 3 k-points): 1.8 min on 16 vCPUs (Intel Xeon).", "Together these used 50 vCPU-minutes."]}}